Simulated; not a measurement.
{"formula": "TiPd4Sn", "space_group": "C2/m", "property": "plasma frequency and Fermi velocity", "method": {"name": "r²SCAN", "program": "The DFT code and BoltzTraP2 26.3.1", "known_error": "In our tests on 28 metals, its plasma frequencies missed the measured ones by 13% in the median and were mostly too high, most of all in the magnets Fe and FeSn, at 1.7 and 2.6 times the measured."}, "notes": ["BoltzTraP2 interpolated the bands from 4730 irreducible k-points. The sums over the Fermi surface are at 300 K, without spin–orbit coupling. The plasma frequency is Drude's, unscreened. All electrons are taken to have one mean free path λ, which isn't calculated. Correlations that make electrons heavier are left out."], "structure": {"cell": {"a": 9.063, "b": 3.742, "c": 5.906, "beta": 108.69}, "sites": [["Ti", "2a", 0, 0, 0], ["Pd", "4i", 0.3362, 0, 0.155], ["Pd", "4i", 0.3396, 0, 0.6788], ["Sn", "2c", 0, 0, 0.5]], "relaxed_in": "r²SCAN", "starting_structure": "a calculated one from the Alexandria database"}, "values": {"plasma_frequency_eV": 3.48, "rms_fermi_velocity_1e5_m_per_s": 3.71, "resistivity_times_mean_free_path_1e-16_ohm_m2": 16.7, "lowest_plasma_frequency_eV": 2.84, "highest_plasma_frequency_eV": 4.01, "resistivity_times_mean_free_path_along_best_axis_1e-16_ohm_m2": 12.0, "resistivity_times_mean_free_path_along_worst_axis_1e-16_ohm_m2": 24.1}, "ground_state": {"method": "r²SCAN", "program": "dft", "energy_above_hull_meV_per_atom": 39, "magnetic_order": "none"}, "notes_on_the_results": {"notes": ["The plasma frequency is 4.01 eV along b, 3.48 at 7° from [101] and 2.84 at 18° from [10−1], with a root mean square of 3.48. On their own k-mesh, these sums have 0.53 states per eV and atom at the Fermi level.", "The resistivity times λ is 12.0 × 10⁻¹⁶ Ω m² along b, 18.3 at 14° from [101] and 24.1 at 11° from [10−1], with a harmonic mean of 16.7."]}, "run_times": {"this_property": ["r²SCAN single point with band energies, 10 runs (6 atoms, 576 k-points): from 10 s (bands at 320 k-points) to 20 s (bands at 1,576 k-points) on 16 vCPUs (AMD EPYC), summing to 2.2 min.", "BoltzTraP2, band interpolation and Boltzmann transport, 3 runs (6 atoms): from 5 s (4 bands, 216 irreducible k-points) to 12 s (4 bands, 1,690 irreducible k-points) on 4 vCPUs (AMD EPYC), summing to 23 s.", "BoltzTraP2, band interpolation and Boltzmann transport (6 atoms, 5 bands, 4,730 irreducible k-points): 75 s on 32 vCPUs (AMD EPYC).", "Together these used 77 vCPU-minutes."]}}